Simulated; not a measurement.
{"formula": "Hf3NbZn2", "space_group": "P4/mmm", "property": "electric field gradients and quadrupole couplings", "method": {"name": "r²SCAN", "program": "dft", "known_error": "In our tests on 74 crystals, 83 quadrupole couplings of various elements lay typically 10% from the measured ones, and within 25% four times in five, though small ones can be far off."}, "notes": ["The gradients are for atoms at rest. Vzz is the tensor's principal value of largest size. A coupling is the size of eQVzz/h, for the isotope's tabulated quadrupole moment Q (Stone, IAEA, INDC(NDS)-0833, 2021). A site's number counts its element's sites in the structure's order.", "Spin–orbit coupling is left out, which can move the gradients at and beside Hf. In our tests it moved some heavy elements' by next to nothing, and Bi's in Bi₂Se₃ by over half."], "caution": "Some of these results are doubtful; see the notes after them.", "structure": {"cell": {"a": 3.341, "c": 10.005}, "sites": [["Hf", "1a", 0, 0, 0], ["Hf", "2g", 0, 0, 0.3295], ["Nb", "1d", 0.5, 0.5, 0.5], ["Zn", "2h", 0.5, 0.5, 0.1639]], "relaxed_in": "r²SCAN", "starting_structure": "a calculated one from the Alexandria database"}, "values": {"sites": {"Hf1": {"Vzz_1e21_V_per_m2": 2.22, "asymmetry": 0.0, "isotope": "177Hf", "quadrupole_coupling_size_MHz": 181, "highest_NQR_line_MHz": 38.7}, "Hf2": {"Vzz_1e21_V_per_m2": 2.04, "asymmetry": 0.0, "isotope": "177Hf", "quadrupole_coupling_size_MHz": 166, "highest_NQR_line_MHz": 35.6}, "Nb": {"Vzz_1e21_V_per_m2": 7.58, "asymmetry": 0.0, "Vzz_axis": "along c", "isotope": "93Nb", "quadrupole_coupling_size_MHz": 58.7, "highest_NQR_line_MHz": 9.78}, "Zn": {"Vzz_1e21_V_per_m2": -0.83, "asymmetry": 0.0, "isotope": "67Zn", "quadrupole_coupling_size_MHz": 2.45, "highest_NQR_line_MHz": 0.734}}}, "ground_state": {"method": "r²SCAN", "program": "dft", "energy_above_hull_meV_per_atom": 50, "magnetic_order": "none"}, "notes_on_the_results": {"notes": ["By Löwdin's projections, Nb's d orbitals hold 4.53 electrons, and dxy + dx²−y² − (dxz + dyz)/2 − dz² is −0.05, with z along the axis of Vzz. These counts move charge from anions to cations, so they compare only between sites with like neighbours, and to about 0.03 electron. A positive imbalance makes Vzz more positive, but uneven p orbitals, which aren't counted, often outweigh it.", "At Hf1, Hf2 and Zn, a coarser mesh of k-points may change the gradient by up to a quarter, or by 0.04 × 10²¹ V/m² where it is small."]}, "run_times": {"this_property": ["r²SCAN single point with electric field gradients (6 atoms, 3,468 k-points): 16 s on 16 vCPUs (AMD EPYC).", "r²SCAN single point with electric field gradients (6 atoms, 1,800 k-points): 33 s on 4 vCPUs (AMD EPYC).", "r²SCAN single point (6 atoms, 768 k-points): 23 s on 4 vCPUs (AMD EPYC).", "Together these used 8.0 vCPU-minutes."]}}